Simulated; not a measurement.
{"property": "core-level binding energies and their shifts (XPS)", "surface": "Ru(0001), with a quarter layer of O in hcp hollows (2×2)", "species": "SiI4 (silicon tetraiodide), adsorbed whole. 3 of its I are each bonded to 1 Ru of the surface; its Si is bonded to 1 O of the surface.", "structure_from": "r²SCAN+rVV10 in our DFT code relaxed it, after a search with a learned potential. It's the lowest structure found in which the adsorbate stays whole, but the search also met a lower product of a reaction. In that functional it lies at -3.31 eV from the clean slab and the free adsorbate.", "series": ["Core levels after adsorption of the compounds SiX4 on Ru(0001), with a quarter layer of O in hcp hollows (2×2), changing the ligands", "Core levels after adsorption of the compounds MI4 on Ru(0001), with a quarter layer of O in hcp hollows (2×2), changing the central atom M", "Core levels after adsorption of SiI4 on the metals, nitrides and oxides that meet in selective deposition, changing the surface", "Core levels after adsorption of SiI4 on Ru(0001), changing how the surface is ended"], "slab": "The slab was cut from the bulk crystal, with 4 atomic layers. The lowest 2 are held at the bulk's places. Here its cell has 64 Ru, 4 O, Si and 4 I in all, on 1.01 nm², which makes 0.99 of the added species per nm².", "definition": "A binding energy is the energy that takes one electron out of that atom's core shell, with the other electrons relaxed and the nuclei held, as in the main line of an X-ray photoelectron spectrum (XPS). It counts from the Fermi level. For a shift from a gas, the clean face's work function is added. A shift is this line less the other, so that a positive one is a higher binding energy. Its initial-state part is the change in the depth of the shell's Kohn–Sham level without a hole, and its final-state part is the rest, which is negative where the hole is better screened. Satellites, multiplets and vibrations are left out.", "method": "Plane-wave PAW DFT in VASP 6.6.1, in r²SCAN, RPBE and PBEsol, all on that one structure, with a cutoff of 450 eV, real-space projectors, Gaussian smearing of 0.15 eV, a shifted 3×3 mesh, and the Coulomb kernel cut off across the vacuum. The PAW files are Ru, O, Si_GW and I. Each energy is the difference of two self-consistent total energies, with and without the hole (ΔSCF). The hole is spherical and has no spin, and the rest of the core is frozen. The runs have no spin. The electron goes to the Fermi level. Our own classical correction, for a charge and its mirror image with the calculated dipole, takes out the repulsion of the hole's periodic images. Charges are Bader's, from critic2, and count the hole's own. They're only a rough guide to a shift, since a hole makes its atom's basin swell, and the border between two atoms of one element moves easily. So a species' gain of Bader electrons overstates what the hole draws from the slab, most of all where its atom is bonded to the surface. A bond here is a distance within about 0.4 Å of the sum of two covalent radii.", "scale": "The calculation gives only differences, so each functional is made to match one measured line of each element, which no shift depends on: Si 2p3/2 at 107.1 eV in SiH4 gas (our estimate from the 107.3 eV that Ozaki et al., 2016 give for Si 2p, which we take for the doublet's centre); I 3d5/2 at 627.56 eV in HI gas (as given by Beach, 1985); Ru 3d5/2 at 280 eV from the Fermi level in ruthenium (as given by the X-Ray Data Booklet); O 1s at 539.9 eV in H2O gas (as given by Ozaki et al., 2016).", "known_errors": "Our lab check was on faces of metals, clean and with atoms or small molecules. r²SCAN missed 19 measured shifts of the substrate's own top atoms by 0.07 eV on average, or 20% of their mean size (RPBE by 0.06 eV and PBEsol by 0.06 eV), and by 0.1 at most, and had the right sign in 15 of the 15 of 0.2 eV or more. It missed 34 binding energies by 0.20 eV on average, or 0.05% (RPBE by 0.26 eV and PBEsol by 0.27 eV), and by 0.7 at most. In a change of those from one species or surface to another it missed by 0.29 eV, or 23% of the changes' mean size. That met our own marks. It had no case like this one, with such a species on this sort of substrate, so these values' errors may be larger. On the molecules by which we chose the PAW files, r²SCAN's shifts differed on average from those of all-electron PySCF, whose whole core relaxes, by 0.18 eV for Si (7%; 6 molecules; 0.11 eV in the final-state part alone), 0.05 eV for I (1%; 3 molecules; 0.32 eV in the final-state part alone), 0.34 eV for Ru (5%; 3 molecules; 0.07 eV in the final-state part alone) and 0.03 eV for O (2%; 8 molecules; 0.05 eV in the final-state part alone). In tests on Al, Cu or Ru, a line moved by 0.02 eV on average and 0.07 at most with the holes twice as far apart, at the same coverage (6 holes, in PBEsol); by 0.01 eV on average and 0.02 at most with a finer k-mesh (6 holes, in PBEsol); by 0.04 eV on average and 0.14 at most with a cutoff of 600 eV and exact projectors (6 holes, in r²SCAN). At the top of a tall species the holes' distance moved one by 0.11 eV. No thicker slab of a metal was tested. No shift of a surface species from a free molecule was checked against measurements, and such a one also has the error of the face's vacuum level. The lines are for this coverage, and include the field of the species in the other cells. In three PBEsol tests outside metals, a quarter of the coverage moved a line by 0.14 to 0.37 eV, or 14 to 27% of the species' change to the vacuum level. A line also depends on its structure: bonds 0.02 Å shorter moved one molecule's Hf 4f by 0.22 eV.", "substrate": {"about": "Its own lines are of a hole in a supercell of 96 atoms of the bulk crystal, at the slab's calculated lattice. The scales' crystals have lattices of their own, so even a pure metal's line can differ a little from the one that sets its scale.", "binding_energy_eV": {"Ru 3d5/2": {"r²SCAN": 279.99, "RPBE": 280.0, "PBEsol": 279.99}}, "clean_face's_work_function_eV": {"r²SCAN": 5.21, "RPBE": 5.02, "PBEsol": 5.3}, "work_function_with_the_species_in_r²SCAN_eV": 4.86}, "lines": [{"line": "Si 2p3/2", "atom": "Si1", "which_is": "Si in SiI4, bonded to 4 I, and to O of the surface", "atoms_like_it_with_itself": 1, "bond_lengths_ang": {"I": [2.52, 2.7, 2.7, 2.7], "surface O": [1.68]}, "height_over_the_clean_face's_outermost_heavy_atom_ang": 1.8, "binding_energy_eV": {"r²SCAN": 101.32, "RPBE": 101.22, "PBEsol": 101.3}, "shifts": [{"from": "free SiI4's Si bonded to 4 I", "eV": {"r²SCAN": -2.26, "RPBE": -2.27, "PBEsol": -2.11}, "initial-state_part_in_r²SCAN_eV": 0.5, "final-state_part_in_r²SCAN_eV": -2.76}], "in_r²SCAN": {"bader_charge_without_and_with_the_hole_e": [1.74, 0.96], "species'_gain_of_bader_electrons_with_the_hole": 1.13, "correction_for_the_hole's_images_already_included_eV": 0.0}}, {"line": "I 3d5/2", "atom": "I2", "which_is": "I in SiI4, bonded to Si, and to Ru of the surface", "atoms_like_it_with_itself": 3, "bond_lengths_ang": {"Si": [2.7], "surface Ru": [2.76]}, "height_over_the_clean_face's_outermost_heavy_atom_ang": 1.6, "binding_energy_eV": {"r²SCAN": 619.7, "RPBE": 619.73, "PBEsol": 619.73}, "shifts": [{"from": "free SiI4's I bonded to Si", "eV": {"r²SCAN": -1.61, "RPBE": -1.67, "PBEsol": -1.48}, "initial-state_part_in_r²SCAN_eV": 0.9, "final-state_part_in_r²SCAN_eV": -2.51}], "in_r²SCAN": {"bader_charge_without_and_with_the_hole_e": [-0.27, 0.08], "species'_gain_of_bader_electrons_with_the_hole": 0.8, "correction_for_the_hole's_images_already_included_eV": 0.0}}, {"line": "I 3d5/2", "atom": "I3", "which_is": "I in SiI4, bonded to Si", "atoms_like_it_with_itself": 1, "bond_lengths_ang": {"Si": [2.52]}, "height_over_the_clean_face's_outermost_heavy_atom_ang": 4.3, "doubt": "The hole draws much of an electron from the slab, although it lies over 4 Å above the surface. That state may be weak in a spectrum, whose main line would then lie higher.", "binding_energy_eV": {"r²SCAN": 619.24, "RPBE": 619.28, "PBEsol": 619.27}, "shifts": [{"from": "free SiI4's I bonded to Si", "eV": {"r²SCAN": -2.07, "RPBE": -2.12, "PBEsol": -1.94}, "initial-state_part_in_r²SCAN_eV": 0.28, "final-state_part_in_r²SCAN_eV": -2.35}], "in_r²SCAN": {"bader_charge_without_and_with_the_hole_e": [-0.39, 0.03], "species'_gain_of_bader_electrons_with_the_hole": 0.98, "correction_for_the_hole's_images_already_included_eV": -0.04}}, {"line": "Ru 3d5/2", "atom": "Ru4", "which_is": "surface Ru bonded to 9 Ru, and to I of the species", "atoms_like_it_with_itself": 3, "bond_lengths_ang": {"Ru": "2.59 to 2.73", "species I": [2.76]}, "height_over_the_clean_face's_outermost_heavy_atom_ang": -1.2, "binding_energy_eV": {"r²SCAN": 279.63, "RPBE": 279.66, "PBEsol": 279.68}, "shifts": [{"from": "the substrate's own line", "eV": {"r²SCAN": -0.37, "RPBE": -0.33, "PBEsol": -0.31}, "initial-state_part_in_r²SCAN_eV": -0.35, "final-state_part_in_r²SCAN_eV": -0.02}], "in_r²SCAN": {"bader_charge_without_and_with_the_hole_e": [0.0, -0.28], "correction_for_the_hole's_images_already_included_eV": 0.0}}, {"line": "O 1s", "atom": "O5", "which_is": "surface O bonded to 3 Ru, and to Si of the species", "atoms_like_it_with_itself": 1, "bond_lengths_ang": {"Ru": [2.12, 2.12, 2.12], "species Si": [1.68]}, "height_over_the_clean_face's_outermost_heavy_atom_ang": 0.1, "binding_energy_eV": {"r²SCAN": 531.36, "RPBE": 531.36, "PBEsol": 531.59}, "in_r²SCAN": {"bader_charge_without_and_with_the_hole_e": [-1.34, -0.9], "correction_for_the_hole's_images_already_included_eV": 0.0}}], "agreement_of_the_functionals": {"shifts_whose_sign_they_agree_on": 4, "shifts_whose_sign_they_disagree_on": 0, "their_mean_span": "0.15 eV, or 9% of the shifts' mean size"}, "clean_face's_top_atoms'_binding_energies_in_r²SCAN_eV": ["O bonded to 3 Ru, 0.0 Å deep: 530.12", "Ru bonded to O and 9 Ru, 1.1 Å deep: 280.10", "Ru bonded to 9 Ru, 1.2 Å deep: 279.49", "Ru bonded to 12 Ru, 3.2 Å deep: 280.20"], "structure": {"about": "In Å, with z along the outward normal. The atoms with lines are numbered, and the rest of the species and the slab's nearest atoms follow.", "cell_ang": [[10.788, 0.0, 0.0], [-5.394, 9.343, 0.0], [0.0, 0.0, 22.0]], "atoms": ["Si1 0.00 0.00 0.00", "I2 -2.33 1.34 -0.24", "I3 0.00 0.00 2.52", "Ru4 2.66 1.54 -2.97", "O5 0.00 0.00 -1.68", "I 2.33 1.35 -0.24", "I 0.00 -2.69 -0.24", "Ru -1.43 -0.83 -3.01", "Ru 1.44 -0.83 -3.00", "Ru 0.00 1.65 -3.01", "Ru 2.71 -0.02 -5.04", "Ru 1.33 2.35 -5.04", "Ru 4.06 2.35 -5.00", "Ru 1.26 3.86 -2.95", "Ru 3.97 -0.83 -2.95", "Ru 4.12 3.85 -2.92", "Ru 5.39 1.64 -2.93", "Ru 0.00 -3.08 -2.97", "Ru -2.67 1.54 -2.97", "O 2.68 4.68 -1.82", "O 5.40 -0.02 -1.82", "Ru 0.00 0.00 -5.08"]}, "run_times": ["the ground state of a slab in VASP, in PBEsol and then RPBE and then r²SCAN (73 atoms): 1,840 s on 16 vCPUs (AMD EPYC).", "a core hole of a slab in VASP, in PBEsol and then RPBE and then r²SCAN, 5 runs (73 atoms): 1,810 to 2,452 s each on 16 vCPUs (AMD EPYC, Intel Xeon)."]}